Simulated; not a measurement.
{"formula": "Sr2NiCuSb2", "space_group": "P-6m2", "property": "relaxed structure and formation energy", "method": {"name": "r²SCAN+rVV10", "program": "dft"}, "notes": ["A learned potential took the relaxation's first steps, and DFT finished it. No distortion of lower symmetry was looked for, except any that an order of spins or orbitals brings, so the crystal may be unstable against one.", "The values with spin–orbit coupling rest on a further run, with no atom moved. All the others leave it out.", "The hull is built from a list of measured and predicted phases of these elements, in the same method. Most of those were relaxed by a learned potential and then loosely by DFT, which in a few left the potential's cell as it was.", "In our tests the cohesive energies of 22 transition metals missed by 0.4 eV per atom on average, and a compound carries its elements' errors in proportion.", "The states at the Fermi level are averaged over about 0.1 eV.", "A label such as Sb1 counts that element's sites, in the structure's order.", "Our list of phases has no other structure of this formula, so none was compared."], "values": {"formation_energy_eV_per_atom": -0.77, "energy_above_hull_meV_per_atom": 40, "cohesive_energy_eV_per_atom": 3.86, "band_gap_eV": 0.0, "states_at_fermi_level_per_eV_per_atom": 0.48, "unenhanced_sommerfeld_coefficient_mJ_per_K2_per_mol_of_atoms": 1.14, "density_g_per_cm3": 5.91, "volume_Å3_per_atom": 25.35, "magnetic_order": "none", "formation_energy_with_spin_orbit_eV_per_atom": -0.769, "band_gap_with_spin_orbit_eV": 0.0, "states_at_fermi_level_with_spin_orbit_per_eV_per_atom": 0.49, "dimensions_of_bonding": 3, "is_polar": false, "nearest_neighbours_Å": {"Cu–Sb": 2.53, "Ni–Sb": 2.53, "Sr–Ni": 3.39}, "neighbours": {"Sr": "3 Ni at 3.39 Å, 6 Sb (3 at 3.39 and 3 at 3.43 Å) and 3 Cu at 3.43 Å", "Ni": "3 Sb at 2.53 Å and 6 Sr at 3.39 Å", "Cu": "3 Sb at 2.53 Å and 6 Sr at 3.43 Å", "Sb1": "3 Cu at 2.53 Å and 6 Sr at 3.43 Å", "Sb2": "3 Ni at 2.53 Å and 6 Sr at 3.39 Å"}, "lowest_mixture_of_other_formulas": [{"formula": "SrCuSb", "space_group": "P6_3/mmc", "share_of_atoms": 0.5, "formation_energy_eV_per_atom": -0.83, "structure_is_from": "the Materials Project"}, {"formula": "Sr5Sb4", "space_group": "Cmce", "share_of_atoms": 0.3, "formation_energy_eV_per_atom": -1.254, "structure_is_by_analogy": true}, {"formula": "Ni", "share_of_atoms": 0.133}, {"formula": "NiSb", "space_group": "P6_3/mmc", "share_of_atoms": 0.067, "formation_energy_eV_per_atom": -0.273, "structure_is_from": "the Materials Project"}], "energy_above_that_mixture_meV_per_atom": 40}, "structure": {"cell": {"a": 4.389, "c": 9.119}, "sites": [["Sr", "2g", 0, 0, 0.2468], ["Ni", "1c", "1/3", "2/3", 0], ["Cu", "1f", "2/3", "1/3", 0.5], ["Sb", "1d", "1/3", "2/3", 0.5], ["Sb", "1e", "2/3", "1/3", 0]], "relaxed_in": "r²SCAN+rVV10", "before_relaxation": {"source": "a calculated one from the Open Quantum Materials Database", "space_group": "P-6m2", "cell": {"a": 4.427, "c": 9.122}, "sites": [["Sr", "2g", 0, 0, 0.2452], ["Ni", "1c", "1/3", "2/3", 0], ["Cu", "1f", "2/3", "1/3", 0.5], ["Sb", "1d", "1/3", "2/3", 0.5], ["Sb", "1e", "2/3", "1/3", 0]]}}, "notes_on_the_results": {"notes": ["The formation energy is relative to fcc Sr (ferromagnetic in r²SCAN+rVV10, unlike the real metal; the moments lower that metal by about 8 meV per Sr atom), ferromagnetic fcc Ni, fcc Cu and rhombohedral Sb.", "Weak moments appear on a coarse mesh of k-points, but the finest leaves only a net 0.06 μB in its cell of 6 atoms, which counts as a trace."], "on_the_method": {"known_error": "On compounds with a large volume per atom in our tests, it missed measured formation enthalpies by 0.06 eV per atom and volumes by 1.7% on average. Its competing phases and elements may have used any of our builds. Put on one zero, their energies agreed within 0.13 meV per atom in nine of ten, but about one magnetic run in fifty ended in another state."}}, "run_times": {"relaxation_and_ground_state": ["The learned potential PET-OMat, first guess at the structure, which DFT may not use (6 atoms): 7 s on 4 vCPUs (Intel Xeon).", "r²SCAN+rVV10 single point, 7 runs: from 10 s (6 atoms, 256 k-points, light settings) to 43 s (6 atoms, 726 k-points, spin-polarised) on 4 vCPUs, summing to 2.3 min.", "r²SCAN+rVV10 single point, 2 runs (12 atoms, 128 k-points, spin-polarised, light settings): 16 to 19 s each on 16 vCPUs (AMD EPYC).", "r²SCAN+rVV10 relaxation, 3 runs (6 atoms, spin-polarised, 5 steps): from 17 s (324 k-points) to 26 s (726 k-points) on 16 vCPUs (AMD EPYC), summing to 63 s.", "r²SCAN+rVV10 single point with band energies (6 atoms, 405 k-points, bands at 147 k-points): 12 s on 16 vCPUs (AMD EPYC).", "r²SCAN+rVV10 single point with density of states (6 atoms, 196 k-points, 1,568-point k-mesh for the density of states): 19 s on 4 vCPUs (AMD EPYC).", "r²SCAN+rVV10+SOC single point with density of states (6 atoms, 196 k-points, 1,568-point k-mesh for the density of states): 19 s on 16 vCPUs (AMD EPYC).", "Together these used 45 vCPU-minutes."]}}